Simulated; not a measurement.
{"formula": "YFe4Si2", "space_group": "Pnnm", "property": "relaxed structure and formation energy", "method": {"name": "r²SCAN", "program": "dft", "known_error": "On magnetic metals in our tests, it missed measured formation enthalpies by 0.08 eV per atom and volumes by 2% on average. Its competing phases and elements may have used one too. Put on one zero, their energies agreed within 0.13 meV per atom in nine of ten, but about one magnetic run in fifty ended in another state."}, "notes": ["A learned potential took the relaxation's first steps, and DFT finished it. No distortion of lower symmetry was looked for, except any that an order of spins or orbitals brings, so the crystal may be unstable against one.", "The hull is built from a list of measured and predicted phases of these elements, in the same method. Most of those were relaxed by a learned potential and then loosely by DFT, which in a few left the potential's cell as it was.", "In our tests the cohesive energies of 22 transition metals missed by 0.4 eV per atom on average, and a compound carries its elements' errors in proportion.", "The states at the Fermi level are averaged over about 0.1 eV.", "A label such as Fe1 counts that element's sites, in the structure's order.", "The formation energy is relative to hcp Y (ferromagnetic in r²SCAN, unlike the real metal; the moments lower it by about 40 meV per atom), ferromagnetic bcc Fe and diamond Si.", "r²SCAN puts the magnetic metals Cr, Fe and Co too low in energy beside many of their compounds, so one that has been made can seem unstable, most of all where that element is among its competing phases. In our tests, the formation energies of CoSb, Co₂P, Zr₂Co, HfCo₂, FeGe, FeSi and Cr₃Si lay about 0.1 to 0.2 eV per atom above measured ones, but those of Pt's alloys with Cr or Fe (CrPt₃, FePt, FePt₃ and Fe₃Pt) lay about as far below.", "r²SCAN can give a metal moments that are too large, or that the real one lacks, and can choose the wrong order."], "caution": "Some of these results are doubtful; see the notes after them.", "structure": {"cell": {"a": 6.528, "b": 7.627, "c": 4.002}, "sites": [["Y", "2a", 0, 0, 0], ["Fe", "4g", 0.1472, 0.3772, 0], ["Fe", "4g", 0.4434, 0.1518, 0], ["Si", "4g", 0.2451, 0.6845, 0]], "relaxed_in": "r²SCAN", "before_relaxation": {"source": "a calculated one from the Materials Project", "space_group": "P4_2/mnm", "cell": {"a": 7.085, "c": 3.76}, "sites": [["Y", "2a", 0, 0, 0], ["Fe", "8i", 0.1457, 0.5857, 0], ["Si", "4f", 0.2809, 0.2809, 0]]}}, "values": {"formation_energy_eV_per_atom": -0.39, "energy_above_hull_meV_per_atom": 31, "cohesive_energy_eV_per_atom": 4.98, "band_gap_eV": 0.0, "states_at_fermi_level_per_eV_per_atom": 0.42, "unenhanced_sommerfeld_coefficient_mJ_per_K2_per_mol_of_atoms": 0.98, "density_g_per_cm3": 6.14, "volume_Å3_per_atom": 14.23, "magnetic_order": "ferromagnetic", "kind_of_order_is_decided_in_this_method": false, "net_moment_μB_per_formula_unit": 9.16, "dimensions_of_bonding": 3, "is_polar": false, "nearest_neighbours_Å": {"Fe–Si": 2.36, "Fe–Fe": 2.41, "Y–Si": 2.89}, "neighbours": {"Y": "6 Si (2 at 2.89 and 4 at 2.96 Å) and 12 Fe at 3.03 to 3.35 Å", "Fe1": "6 Fe at 2.41 to 2.96 Å, 4 Si (1 at 2.43, 2 at 2.58 and 1 at 2.60 Å) and 3 Y (1 at 3.03 and 2 at 3.19 Å)", "Fe2": "3 Si (2 at 2.36 and 1 at 2.39 Å), 4 Fe (2 at 2.41, 1 at 2.43 and 1 at 2.59 Å) and 3 Y (1 at 3.12 and 2 at 3.35 Å) [2 more Fe at 2.96 Å]", "Si": "7 Fe at 2.36 to 2.60 Å and 3 Y (1 at 2.89 and 2 at 2.96 Å)"}, "shortest_distances_of_other_pairs_Å": {"Si–Si": 3.96}, "lowest_mixture_of_other_formulas": [{"formula": "YFe3Si2", "space_group": "P6_3/mmc", "share_of_atoms": 0.857, "formation_energy_eV_per_atom": -0.491, "structure_is_from": "Alexandria"}, {"formula": "Fe", "share_of_atoms": 0.143}], "energy_above_that_mixture_meV_per_atom": 31}, "measured": ["The measured magnetic order is antiferromagnetic, in an orthorhombic distortion of the tetragonal structure, by magnetic and heat-capacity measurements, at low temperature, for the crystal whose published structure has space group P4_2/mnm (quoted by Schobinger-Papamantellos et al., Journal of Magnetism and Magnetic Materials, 2012).", "The measured Néel temperature is 76 K, by magnetic and heat-capacity measurements, for the crystal whose published structure has space group P4_2/mnm (quoted by Schobinger-Papamantellos et al., Journal of Magnetism and Magnetic Materials, 2012).", "A real order can be non-collinear, or repeat over a longer distance than any of the few arrangements that are calculated."], "notes_on_the_results": {"notes": ["Opposed spins lay about as low or lower in the rougher runs, and that order may not have been relaxed in the structure by which parallel spins then gained, so the kind of order isn't decided.", "The crystal's relaxation began in space group P4_2/mnm with 14 atoms in the primitive cell, and didn't keep that symmetry.", "No other structure of this formula was found to lie lower."]}, "run_times": {"relaxation_and_ground_state": ["r²SCAN single point, 36 runs: from 7 s (14 atoms, 216 k-points, light settings) to 3.8 min (28 atoms, 108 k-points, spin-polarised, light settings) on 4 vCPUs, summing to 35 min.", "r²SCAN single point, 4 runs (spin-polarised, light settings): from 12 s (14 atoms, 216 k-points) to 25 s (28 atoms, 108 k-points) on 16 vCPUs (AMD EPYC), summing to 74 s.", "r²SCAN single point, 2 runs (spin-polarised): 3 s (14 atoms, 216 k-points, light settings) and 4 s (28 atoms, 224 k-points) on one H100 GPU.", "r²SCAN relaxation, 4 runs (14 atoms, spin-polarised): from 31 s (192 k-points, 5 steps) to 2.1 min (216 k-points, 8 steps) on 4 vCPUs, summing to 4.8 min.", "r²SCAN relaxation, 2 runs (spin-polarised): 5 s (14 atoms, 448 k-points, 5 steps) and 5 s (28 atoms, 108 k-points, 7 steps) on one H100 GPU.", "r²SCAN relaxation, 6 runs (spin-polarised): from 19 s (14 atoms, 200 k-points, 6 steps) to 2.0 min (28 atoms, 108 k-points, 8 steps) on 16 vCPUs, summing to 4.6 min.", "r²SCAN single point with band energies (14 atoms, 448 k-points, bands at 204 k-points, spin-polarised): 2.0 min on 4 vCPUs (Intel Xeon 6975P-C).", "Together these used 4.4 vCPU-hours and 17 s of an H100."]}}